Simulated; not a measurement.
{"formula": "YPTe", "space_group": "Pnma", "property": "dielectric response", "method": {"name": "r²SCAN perturbation theory, at 0 K", "program": "dft", "known_error": "In our tests against measurements, in r²SCAN, electronic permittivities were typically 5% off (81 crystals)."}, "notes": ["HSE06, or a U, can also open a gap in a crystal that is really a metal, and an insulator's response then doesn't apply to it.", "The remaining notes are on the crystal's structure and ground state.", "The ground state's two gaps alone don't show whether spin–orbit coupling has inverted the bands."], "caution": "The crystal's structure or ground state is in some doubt; see the notes after the results.", "structure": {"cell": {"a": 7.472, "b": 3.945, "c": 9.866}, "sites": [["Y", "4c", 0.2349, 0.25, 0.1572], ["P", "4c", 0.0841, 0.25, 0.4637], ["Te", "4c", 0.0862, 0.25, 0.8529]], "relaxed_in": "r²SCAN", "starting_structure": "a calculated one from the Alexandria database"}, "values": {"static_permittivity": null, "electronic_permittivity": null, "ionic_permittivity": null, "refractive_index": null, "principal_refractive_indices": null, "birefringence": null, "reflectance_below_the_gap": null, "electronic_polarisability_Å3_per_formula_unit": null, "static_permittivity_tensor": null, "electronic_permittivity_tensor": null, "born_charges_e": null, "infrared_active_frequencies_cm-1": null, "permittivity_that_each_adds": null, "other_optical_frequencies_cm-1": null, "highest_polar_longitudinal_frequency_cm-1": null}, "ground_state": {"method": "r²SCAN", "program": "dft", "energy_above_hull_meV_per_atom": 65, "magnetic_order": "none"}, "notes_on_the_results": {"notes": ["No permittivity is given. In r²SCAN the crystal has no gap, so it screens a steady field completely.", "The crystal has no gap in r²SCAN, and a separate run found one of 0.16 eV in HSE06. Band gap in HSE06, with spin–orbit coupling: 0.12 eV, against 0.16 eV without it.", "The remaining notes are on the crystal's structure and ground state.", "The ground state's bands, in r²SCAN, touch or overlap only slightly, and that functional can close a real gap."]}}